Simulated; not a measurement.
{"formula": "Cs3VCl6", "space_group": "P2_1/c", "property": "orbital make-up of the electronic states", "method": {"name": "r²SCAN+U+rVV10 (U = 1 eV on V), with Löwdin's projections of the states", "program": "our DFT code", "known_error": "In our tests on eleven compounds of Cr to Ni, VASP's U, which acts on other orbitals than our DFT code's, gave the d states 1 to 9 points more of the valence edge, in one made the lowest empty state another band's, and moved the d states' centre up by up to 0.4 eV and the anion's p down by up to 0.6 in the five where those were compared, while another choice of orbitals often changes a share by 10 to 60% of itself."}, "notes": ["Our DFT code projects the states on free atoms' orbitals, made orthogonal by Löwdin's method, and our own script averages over energy, so counts and shares are approximate.", "A shell's centre is the mean energy of the middle 80% of its filled states, over all its element's atoms, and its marks are the means around their 10% and 90% points. Its count includes its share of the bonds, so a formally empty shell has one too.", "Energies are from the valence-band top, and states are counted down to −17 eV. A shell may have gaps between its marks, so its centre is a mean and needn't be a level. Weight in a distant band can pull a mark far out, and the centre too.", "The U lowers the filled states of the shell that it acts on and raises the empty ones, so these figures depend on its size.", "The shares of the highest filled and the lowest empty state are means over any states that are degenerate with them. Those within 0.3 eV can differ, since a flatter band nearby can outweigh that state.", "The rest of the states lies in shells that aren't named, such as most elements' outer s, or in no orbital, as between the atoms. Most metals' empty p shells aren't projected on, so their neighbours' counts and shares take in part of that weight.", "The empty d shell of Cs isn't projected on, so the other atoms' shares take in part of that weight.", "These states are calculated without spin–orbit coupling, which would split Cs 5p.", "The remaining notes are on the crystal's structure and ground state.", "In our tests on five chlorides and bromides, the gap in r²SCAN with a U was up to 1.5 eV too narrow.", "r²SCAN+U+rVV10 can choose the wrong magnetic order, or give one to a crystal that really has none."], "caution": "The crystal's structure or ground state is in some doubt; see the notes after the results.", "values": {"filled_shells": {"Cs 5p": {"electrons_per_atom": 6.0, "centre_eV": -6.99, "lower_mark_eV": -7.2, "upper_mark_eV": -6.7}, "V 3d": {"electrons_per_atom": 3.3, "centre_eV": -1.75, "lower_mark_eV": -4.3, "upper_mark_eV": 0.0}, "Cl 3p": {"electrons_per_atom": 5.6, "centre_eV": -2.02, "lower_mark_eV": -3.2, "upper_mark_eV": -1.0}}, "shares_within_0.3_eV_of_the_valence_band_top_percent": {"V 3d": 68, "Cl 3p": 30, "the rest": 2}, "shares_within_0.3_eV_of_the_conduction_band_bottom_percent": {"V 3d": 86, "Cl 3p": 12, "the rest": 2}, "shares_of_the_highest_filled_state_percent": {"V 3d": 67, "Cl 3p": 32, "the rest": 1}, "shares_of_the_lowest_empty_state_percent": {"V 3d": 86, "Cl 3p": 11, "the rest": 3}, "other_spins_edge_below_the_valence_band_top_eV": 0.93, "other_spins_edge_above_the_conduction_band_bottom_eV": 1.18, "top_and_bottom_have_opposite_spins": false}, "structure": {"cell": {"a": 7.534, "b": 8.071, "c": 13.462, "beta": 124.22}, "sites": [["Cs", "2a", 0, 0, 0], ["Cs", "4e", 0.2744, 0.0614, 0.7526], ["V", "2d", 0.5, 0, 0.5], ["Cl", "4e", 0.2233, 0.02, 0.2898], ["Cl", "4e", 0.2631, 0.6553, 0.0306], ["Cl", "4e", 0.3803, 0.2541, 0.537]], "relaxed_in": "r²SCAN+U+rVV10 (U = 1 eV on V)", "starting_structure": "a calculated one from the Alexandria database"}, "ground_state": {"method": "r²SCAN+U+rVV10", "program": "our DFT code", "energy_above_hull_meV_per_atom": 38, "magnetic_order": "ferromagnetic", "kind_of_order_is_decided_in_this_method": false}, "notes_on_the_results": {"notes": ["The highest energy at which Cs 5p holds most of the states is −6.79 eV, and the next band begins 2.80 eV above that.", "The remaining notes are on the crystal's structure and ground state.", "The crystal lies 38 meV per atom above another structure of this formula, one built by analogy with a form of Cs₃ErCl₆, in space group C2/c.", "The magnetic order is undecided, since the lowest states are too close to rank with confidence. The spins lie 7.5 Å or more apart and hardly couple, so they would be paramagnetic at all but the lowest temperatures.", "The electrons with a U may settle in several states, and this is the lowest that a search found in this cell."]}, "run_times": {"this_property": ["Our DFT code, r²SCAN+U+rVV10 single point with density of states (20 atoms, 36 k-points, 280-point k-mesh for the density of states, spin-polarised): 4.8 min on 16 vCPUs (Intel Xeon)."]}}